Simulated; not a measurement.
{"film": "amorphous MgAl₂O₄", "guest": "Cu", "method": "Plane-wave PAW DFT in our DFT code, at Γ, in fixed periodic cells with one added atom of the guest. Many starts were proposed by a learned potential, and r²SCAN found every structure here, with a cutoff of 330 eV, coarse grids and a held total spin. Energies are single points at those structures, with a free spin and the program's search for lower electronic states, in r²SCAN, r²SCAN+rVV10 and PBEsol at 570 eV, and in HSE06 and DD-PBE0 at 510 eV. (The cutoffs are smooth, and the program's warnings quote their upper ends, 10% higher.) Another method may prefer another site, spin or path than r²SCAN's. DD-PBE0 is PBE0 with 1/ε∞ of exact exchange, here 0.36. A full shell with a wide gap was tested for a magnetic state only in r²SCAN. There is no spin–orbit coupling, and no thermal or zero-point term. A cell's highest filled and lowest empty Kohn–Sham levels are given where they lie at the guest, shifted for its images, which can put them outside the gap.", "cells": "The film is modelled by 6 periodic cells, with no surface, which were chosen from 8 for a low energy and a wide gap. First the learned potential PET-MAD-S 1.6 quenched them from the melt at a median rate of about 60 K/ps, with springs to keep hot anions from pairing. r²SCAN, in an earlier build of our DFT code, then aged each by keeping whichever of over 100 local disturbances lowered it, and r²SCAN+rVV10 relaxed it to zero stress. This record uses 2 of them.", "check_against_measurements": "We found no measured energy of solution or charge level to check these against. Ten ions' bonds in silica, two silicate glasses and As₂Se₃ were a mean of 3.7% from those in X-ray absorption, and mostly too long, which missed our mark of 3%. The measured ions have compensating charges nearby, which these lack, and six are in a glass of another composition.", "known_errors": "Cells scatter by a median 0.14 eV, and in 10 trials another seed's first search moved the stablest energy by a mean of 0.15 eV (each about 6% of a typical one), and at worst by 0.65 eV. In cells four times as large, 9 energies at charge +1 moved by a mean of 0.02 eV (about 1%), 16 at +2 by 0.10 eV (2%), and 10 at higher charges by 0.25 eV (5%), and at worst by 0.53 eV. About a tenth of charged sites have a potential that is centred away from the guest, and can be further off. VASP's r²SCAN, at the same structures, differed from 21 energies of solution by a mean of 0.04 eV (1.5%). A search twice as hard found a site over 0.1 eV lower for 16 of 81 charges, and ended that much higher for 3. Real films have rarer and deeper sites, and other defects, than a few small cells do, and their density may differ.", "film_alone": {"atoms_in_a_cell": {"Al": 30, "Mg": 15, "O": 60}, "density_g_per_cm3": 3.11, "r²SCAN_permittivity_at_Γ_as_a_median_of_three_cells": {"static": 8.49, "optical": 2.79}, "gap_at_Γ_eV": {"r²SCAN": 4.29, "r²SCAN+rVV10": 4.22, "PBEsol": 3.54, "HSE06": 5.33, "DD-PBE0": 7.17}}, "definitions": "An energy of solution is that of moving one atom from its own crystal (fcc Cu, relaxed in each semilocal method on a dense mesh), or from the vacuum, to the lowest site found in a cell. Any electrons go to or from the middle of that method's gap. A real contact sets another Fermi level, and each eV higher adds the charge × 1 eV, so a negative energy needn't mean that the metal dissolves. A charge is the whole cell's, and needn't be the guest's oxidation state. Its images are corrected by Kumagai and Oba's scheme. Charges from −1 to +2 were tried. A learned potential relaxed over 100 starts in a cell, in its voids and its bonds, and at each charge r²SCAN relaxed the lowest few and some others. In cell 1 r²SCAN also started from low sites found there for Ir, W and Li. In cell 2 r²SCAN also started from low sites found there for Zn and Al. The guest replaces no atom, so a slow reaction with the film could end lower. A charge has values only if r²SCAN leaves no loose electron, hole or spin in the film in at least half of the cells, though the film's own bonds may take up or give a pair of electrons. A level under 0 or over the gap lies in a band. Two of the film's atoms count as bonded up to 0.33 Å over their covalent radii's sum, unless both are Si, Ge, B or P and they share two or more N, O or C neighbours. A bond is listed as broken or made only if their distance also changes by over 0.5 Å, and a metal's contacts with metals, Si or Ge aren't listed.", "stablest_charge_at_mid-gap": {"r²SCAN": "+1", "r²SCAN+rVV10": "+1", "PBEsol": "+1", "HSE06": "+1", "DD-PBE0": "+1"}, "its_mean_energy_of_solution_eV": {"from_its_crystal": {"r²SCAN": 1.37, "r²SCAN+rVV10": 1.24, "PBEsol": 1.16}, "from_the_free_atom": {"r²SCAN": -2.53, "r²SCAN+rVV10": -2.89, "PBEsol": -2.92, "HSE06": -2.19, "DD-PBE0": -2.34}}, "references'_moments_μB": {"the_free_atom": 1.0}, "mean_charge_levels_over_the_valence_edge_eV": {"r²SCAN": {"+2/+1": 0.97, "+1/−1": 3.48}, "r²SCAN+rVV10": {"+2/+1": 0.97, "+1/−1": 3.47}, "PBEsol": {"+2/+1": 0.53, "+1/−1": 3.06}, "HSE06": {"+2/+1": 1.76, "+1/−1": 4.38}, "DD-PBE0": {"+2/+1": 3.0, "+1/−1": 5.55}}, "methods_agree_on": {"the_stablest_charge": true, "the_sign_from_its_crystal": true, "the_sign_from_the_free_atom": true}, "by_charge": {"−1": {"mean_from_its_crystal_eV": {"r²SCAN": 4.04, "r²SCAN+rVV10": 3.98, "PBEsol": 3.73}, "mean_from_the_free_atom_eV": {"r²SCAN": 0.14, "r²SCAN+rVV10": -0.16, "PBEsol": -0.34, "HSE06": 1.24, "DD-PBE0": 1.6}, "r²SCAN_lowest_sites": {"cell 1": {"from_its_crystal_eV": 4.34, "charge_correction_in_that_eV": 0.18, "film's_bonds_changed": {"broken": {"Mg–O": 1}, "made": {"Mg–O": 2}}, "neighbours_Å": "O 2.19, O 2.24, Al 2.44, Al 2.54, Al 2.72, Mg 3.04", "guest's_Bader_charge_e": -0.59, "cell's_moment_μB": 0, "highest_filled_level": {"over_the_film's_valence_edge_eV": 3.08, "share_on_the_guest": 0.37}, "atoms_within_3.6_Å_of_the_guest_xyz": "O -0.80 -0.66 1.93; O -2.03 -0.68 -0.66; Al 2.39 -0.51 -0.05; Al -1.15 -0.17 -2.25; O 0.56 2.54 0.50; Al -0.76 2.51 -0.70; O 1.62 -2.31 0.08; Al -2.06 -1.65 1.13; O -1.55 1.61 -2.06; Mg 1.80 1.01 -2.24; O 2.39 -0.47 1.83; Al -3.03 0.64 -0.07; O 2.26 -0.97 -1.88; Al 1.08 -2.33 -1.83; O 2.89 1.20 -0.54; Mg 0.93 -1.51 2.64; O -2.30 2.16 0.41; O -0.61 -1.92 -2.49; O -1.55 -3.09 0.19; Al 2.28 2.63 0.21; Al -1.11 0.37 3.36"}, "cell 2": {"from_its_crystal_eV": 3.75, "charge_correction_in_that_eV": 0.22, "film's_bonds_changed": {"made": {"Mg–O": 1}}, "neighbours_Å": "O 2.04, Al 2.28, O 2.39, O 2.44, Al 2.48, Al 2.82", "guest's_Bader_charge_e": -0.65, "cell's_moment_μB": 0, "highest_filled_level": {"over_the_film's_valence_edge_eV": 2.58, "share_on_the_guest": 0.37}, "atoms_within_3.6_Å_of_the_guest_xyz": "O -1.59 1.09 0.67; Al 1.07 -1.90 -0.64; O -0.68 0.86 -2.13; O 1.13 1.47 1.59; Al 0.89 -0.17 2.30; Al -0.37 2.29 1.21; O 1.40 -0.74 -2.09; O -0.83 -0.93 2.51; Al -1.14 -2.24 1.29; Al -0.43 -0.90 -2.65; Mg -2.44 0.97 -1.29; O -2.38 -1.72 0.17; O -0.26 -2.55 -1.78; Mg 2.40 0.95 -1.87; Al -2.05 0.55 2.39; O 0.40 -3.06 0.87"}}}, "0": {"mean_from_its_crystal_eV": {"r²SCAN": 2.93, "r²SCAN+rVV10": 2.83, "PBEsol": 2.69}, "mean_from_the_free_atom_eV": {"r²SCAN": -0.97, "r²SCAN+rVV10": -1.31, "PBEsol": -1.38, "HSE06": -0.23, "DD-PBE0": -0.15}, "r²SCAN_lowest_sites": {"cell 1": {"from_its_crystal_eV": 3.0, "film's_bonds_changed": {"made": {"Mg–O": 1}}, "neighbours_Å": "O 2.02, O 2.09, Al 2.53, O 2.54", "guest's_Bader_charge_e": 0.11, "cell's_moment_μB": 1.0, "guest's_Hirshfeld_moment_μB": 0.3, "highest_filled_level": {"over_the_film's_valence_edge_eV": 3.21, "share_on_the_guest": 0.37}, "atoms_within_3.6_Å_of_the_guest_xyz": "O -0.92 -1.05 1.46; O 0.42 2.04 0.00; Al 2.29 -0.90 -0.58; O -2.01 -1.03 -1.16; Al -0.91 2.20 -1.21; O 2.25 -0.87 1.30; Al -2.13 -2.03 0.56; O -2.41 1.81 -0.10; Mg 0.83 -1.92 2.18; O 2.79 0.83 -0.99; Al -1.24 -0.03 2.88; O 1.54 -2.69 -0.51; Al 2.17 2.27 -0.27; Al -3.08 0.27 -0.61; O -1.56 1.17 -2.50; Al -1.36 -0.59 -2.85; O 1.93 -1.15 -2.39; Mg -0.22 2.91 1.63; O -1.22 1.70 2.77; Mg 1.98 0.88 -2.80"}, "cell 2": {"from_its_crystal_eV": 2.85, "film's_bonds_changed": {"made": {"Mg–O": 1}}, "neighbours_Å": "O 2.03, O 2.07, O 2.35, Al 2.36, O 2.38", "guest's_Bader_charge_e": 0.01, "cell's_moment_μB": 1.0, "guest's_Hirshfeld_moment_μB": 0.29, "highest_filled_level": {"over_the_film's_valence_edge_eV": 2.64, "share_on_the_guest": 0.35}, "lowest_empty_level": {"over_the_film's_valence_edge_eV": 3.61, "share_on_the_guest": 0.27}, "atoms_within_3.6_Å_of_the_guest_xyz": "O -1.61 0.88 0.86; O 1.11 -0.70 -1.60; O -0.94 0.76 -2.02; Al 0.92 -2.14 -0.40; O 1.03 1.24 1.75; Al -0.46 2.13 1.42; Al -0.65 -1.01 -2.41; Al 0.82 -0.30 2.63; Mg -2.59 0.88 -1.02; Mg 2.33 0.89 -1.61; O -0.85 -1.05 2.65; O -0.39 -2.67 -1.56; O -2.47 -1.87 0.41; Al -1.28 -2.40 1.55; O 0.28 -3.14 1.08; Al -2.10 0.38 2.61; O -0.49 3.51 0.44"}}}, "+1": {"mean_from_its_crystal_eV": {"r²SCAN": 1.37, "r²SCAN+rVV10": 1.24, "PBEsol": 1.16}, "mean_from_the_free_atom_eV": {"r²SCAN": -2.53, "r²SCAN+rVV10": -2.89, "PBEsol": -2.92, "HSE06": -2.19, "DD-PBE0": -2.34}, "r²SCAN_lowest_sites": {"cell 1": {"from_its_crystal_eV": 1.34, "charge_correction_in_that_eV": 0.2, "film's_bonds_changed": "none", "neighbours_Å": "O 1.87, O 1.88, O 2.51, Al 2.82", "guest's_Bader_charge_e": 0.61, "cell's_moment_μB": 0, "highest_filled_level": {"over_the_film's_valence_edge_eV": 0.75, "share_on_the_guest": 0.73}, "atoms_within_3.6_Å_of_the_guest_xyz": "O 0.46 1.74 -0.52; O -0.87 -1.35 0.97; O 2.16 -1.02 0.77; Al -1.21 -0.31 2.41; O -1.87 -1.23 -1.62; Al -0.90 1.99 -1.71; Al 2.34 -1.17 -1.05; Mg -0.15 2.67 1.15; O -2.38 1.59 -0.60; O -1.15 1.42 2.29; Mg 0.88 -2.21 1.72; Al 2.23 2.01 -0.76; Al -2.09 -2.29 0.01; Al -3.01 0.03 -1.13; O 2.82 0.56 -1.46; O 1.50 -1.21 -2.68; O -1.48 0.89 -2.95; O 0.23 -0.95 3.34; O 1.62 -2.96 -0.99; O 2.01 0.88 2.76"}, "cell 2": {"from_its_crystal_eV": 1.4, "charge_correction_in_that_eV": 0.22, "film's_bonds_changed": {"broken": {"Mg–O": 5}, "made": {"Al–O": 1, "Mg–O": 1}}, "neighbours_Å": "O 1.93, O 1.94, O 2.34", "guest's_Bader_charge_e": 0.65, "cell's_moment_μB": 0, "highest_filled_level": {"over_the_film's_valence_edge_eV": 0.87, "share_on_the_guest": 0.77}, "atoms_within_3.6_Å_of_the_guest_xyz": "O -1.92 -0.10 -0.12; O 1.79 0.75 -0.09; O 0.45 -0.29 2.28; Al -2.02 0.07 -1.90; Al 1.36 2.50 0.00; O 0.02 2.63 1.19; Mg 2.37 0.20 1.78; Al -2.58 1.29 0.89; Al -0.08 1.50 2.63; O -0.91 -0.92 -2.76; O -1.80 0.89 2.37; Al 2.69 0.44 -1.68; O 1.84 -0.75 -2.58; Al -0.87 -1.35 2.90; O 0.83 2.80 -1.62; Mg -2.69 -2.02 0.16; O -1.94 1.78 -2.10"}}}, "+2": {"mean_from_its_crystal_eV": {"r²SCAN": 2.55, "r²SCAN+rVV10": 2.38, "PBEsol": 2.39}, "mean_from_the_free_atom_eV": {"r²SCAN": -1.35, "r²SCAN+rVV10": -1.75, "PBEsol": -1.68, "HSE06": -1.29, "DD-PBE0": -1.75}, "r²SCAN_lowest_sites": {"cell 1": {"from_its_crystal_eV": 2.73, "charge_correction_in_that_eV": 0.83, "film's_bonds_changed": {"broken": {"Mg–O": 1}}, "neighbours_Å": "O 1.92, O 1.96, O 1.99, O 2.19", "guest's_Bader_charge_e": 1.12, "cell's_moment_μB": 1.0, "guest's_Hirshfeld_moment_μB": 0.65, "lowest_empty_level": {"over_the_film's_valence_edge_eV": 0.35, "share_on_the_guest": 0.64}, "atoms_within_3.6_Å_of_the_guest_xyz": "O -0.79 -0.71 1.60; O -1.67 -0.59 -0.84; O 1.10 -0.42 -1.61; O 0.51 2.12 0.18; Al 2.50 -0.60 -0.31; O 2.16 -0.39 1.45; Al -2.05 -1.80 0.79; Al -0.84 2.55 -0.95; Al -1.27 -0.28 -2.68; O -1.42 1.48 -2.23; O 1.81 -2.40 -0.39; Al -2.95 0.60 -0.40; Mg 0.95 -1.62 2.45; O -2.31 2.14 0.15; Al 0.89 -2.35 -2.07; O 2.98 1.10 -0.81; Al -1.13 0.28 3.07; Al 2.27 2.50 -0.06; Mg 2.05 1.30 -2.58; O -1.61 -3.19 -0.21; O -0.76 -2.01 -2.87"}, "cell 2": {"from_its_crystal_eV": 2.36, "charge_correction_in_that_eV": 0.54, "film's_bonds_changed": {"broken": {"Al–O": 2, "Mg–O": 10}, "made": {"Al–O": 3, "Mg–O": 9}}, "neighbours_Å": "O 1.90, O 1.94, O 2.15, O 2.33, O 2.53", "guest's_Bader_charge_e": 1.11, "cell's_moment_μB": 1.0, "guest's_Hirshfeld_moment_μB": 0.62, "highest_filled_level": {"over_the_film's_valence_edge_eV": -0.72, "share_on_the_guest": 0.2}, "lowest_empty_level": {"over_the_film's_valence_edge_eV": 0.87, "share_on_the_guest": 0.61}, "atoms_within_3.6_Å_of_the_guest_xyz": "O 1.33 0.83 1.08; O 1.50 -1.21 -0.22; O -0.82 0.16 -1.98; O -2.09 -0.77 0.71; O -1.12 1.54 1.66; O 0.03 2.71 -0.95; Mg 0.42 2.65 1.07; Al -1.32 1.87 -1.76; Al 2.88 0.04 0.60; Al -2.66 0.98 0.88; Mg -1.05 -1.91 2.12; Mg 0.79 0.30 2.96; Al 1.66 -1.86 -1.85; Al 1.66 -2.33 1.26; O 0.01 -3.10 0.89; O 0.09 -2.66 -1.99; O 0.93 -1.77 2.76; O -2.66 2.08 -0.59; O 1.72 -0.59 -2.99; Mg -1.63 -1.72 -2.59; Al 0.20 0.04 -3.55"}}}}, "run_times": ["the guest's starting places, by geometry alone, 2 runs: 7 s each on 4 vCPUs (AMD EPYC).", "relaxations with a learned potential, and not DFT, 16 runs (106 atoms): 6 to 20 s each on one shared H100.", "relaxations at each charge, in r²SCAN at the searches' cutoff, in our DFT code, 2 runs (106 atoms): 999 to 1,155 s each on 16 vCPUs (Intel Xeon).", "relaxations at each charge, in r²SCAN at the searches' cutoff, in our DFT code, 9 runs (106 atoms): 161 to 669 s each on 4 vCPUs (AMD EPYC, AMD EPYC 9755).", "single points in r²SCAN, then r²SCAN+rVV10, then PBEsol, with the search for lower states, in our DFT code, 10 runs (105 to 106 atoms): 49 to 418 s each on 8 vCPUs (AMD EPYC, AMD EPYC 9755, Intel Xeon).", "single points in HSE06, then DD-PBE0, with the search for lower states, in our DFT code, 2 runs (105 atoms): 14 to 19 s each on one H200.", "relaxations of the film with the guest taken out, in r²SCAN at the searches' cutoff, in our DFT code, 3 runs (105 atoms): 156 to 312 s each on 4 vCPUs (AMD EPYC 9755, Intel Xeon).", "single points in HSE06, then DD-PBE0, with the search for lower states, in our DFT code, 3 runs (106 atoms): 147 to 738 s each on 16 vCPUs (Intel Xeon).", "single points in HSE06, then DD-PBE0, with the search for lower states, in our DFT code, 5 runs (106 atoms): 14 to 28 s each on one H100.", "single points in r²SCAN, with the search for lower states, in our DFT code, 2 runs (105 atoms): 71 to 76 s each on 8 vCPUs (AMD EPYC 9755).", "the free atom in r²SCAN, in our DFT code (1 atoms): 21 s on 8 vCPUs (AMD EPYC).", "the free atom in r²SCAN+rVV10, in our DFT code (1 atoms): 31 s on 8 vCPUs (AMD EPYC).", "the free atom in PBEsol, in our DFT code (1 atoms): 10 s on 8 vCPUs (AMD EPYC).", "the free atom in HSE06, in our DFT code (1 atoms): 35 s on 8 vCPUs (AMD EPYC).", "the free atom in DD-PBE0, in our DFT code (1 atoms): 44 s on 8 vCPUs (AMD EPYC).", "the guest's own crystal, relaxed in r²SCAN, in our DFT code (1 atoms): 8 s on 8 vCPUs (AMD EPYC).", "the guest's own crystal, relaxed in r²SCAN+rVV10, in our DFT code (1 atoms): 10 s on 8 vCPUs (AMD EPYC).", "the guest's own crystal, relaxed in PBEsol, in our DFT code (1 atoms): 7 s on 8 vCPUs (AMD EPYC)."]}